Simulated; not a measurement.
{"formula": "TlTaO3", "space_group": "P-31c", "property": "effective masses", "method": {"name": "r²SCAN+rVV10 without spin–orbit coupling or phonons, as the bare bands' conductivity masses, averaged over each edge's carriers at 300 K", "program": "The DFT code and BoltzTraP2 26.3.1", "known_error": "In our tests against HSE06 with spin–orbit coupling, r²SCAN's mean masses were 8% off for the electrons of 12 semiconductors and 13% off for the holes of nine, which were mostly too light."}, "notes": ["A carrier's mass is the harmonic mean over directions.", "The distance to the next band is the least at one k-point, among the states within 0.1 eV of the edge.", "Spin–orbit coupling on its heavy atoms can change the masses markedly.", "Coordinates of k are in the reciprocal axes of the conventional cell.", "The remaining notes are on the crystal's structure and ground state.", "The gap in r²SCAN+rVV10 is typically 20 to 30% too narrow, by our tests.", "With spin–orbit coupling a gap in r²SCAN+rVV10 is usually too narrow, so it needn't be nearer the real one than the gap without."], "structure": {"cell": {"a": 5.353, "c": 13.563}, "sites": [["Tl", "4f", "1/3", "2/3", 0.5596], ["Ta", "2a", 0, 0, 0.25], ["Ta", "2c", "1/3", "2/3", 0.25], ["O", "12i", 0.0596, 0.3334, 0.168]], "relaxed_in": "r²SCAN+rVV10", "starting_structure": "a calculated one from the Open Quantum Materials Database"}, "values": {"electron_mass_mₑ": 0.52, "electron_masses_by_direction_mₑ": {"in the ab plane": 0.48, "along c": 0.62}, "electron_density_of_states_mass_mₑ": 0.8, "effective_density_of_conduction_states_at_300_K_per_cm3": 1.8e+19, "conduction_bottom_at": "near k = (0.34, 0.32, 0.21)", "distance_to_the_next_conduction_band_eV": 0.43, "hole_mass_mₑ": 0.64, "hole_masses_by_direction_mₑ": {"in the ab plane": 0.52, "along c": 1.2}, "hole_density_of_states_mass_mₑ": 0.67, "effective_density_of_valence_states_at_300_K_per_cm3": 1.4e+19, "valence_top_at": "Γ", "distance_to_the_next_valence_band_eV": 0.22}, "ground_state": {"method": "r²SCAN+rVV10", "program": "dft", "energy_above_hull_meV_per_atom": 39, "magnetic_order": "none"}, "notes_on_the_results": {"notes": ["The remaining notes are on the crystal's structure and ground state.", "The crystal lies 39 meV per atom above another structure of this formula, one from the Materials Project in space group C2/c."]}, "run_times": {"this_property": ["r²SCAN+rVV10 single point with band energies, 6 runs (20 atoms, 48 k-points): from 4 s (bands at 25 k-points) to 59 s (bands at 320 k-points) on 16 vCPUs, summing to 2.7 min.", "r²SCAN+rVV10 single point with band energies (20 atoms, 48 k-points, bands at 1 k-point): 10 s on 4 vCPUs (Intel Xeon).", "BoltzTraP2, band interpolation and Boltzmann transport (20 atoms, 4 bands, 377 irreducible k-points): 15 s on 4 vCPUs (AMD EPYC).", "Together these used 45 vCPU-minutes."]}}